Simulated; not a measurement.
{"material": "amorphous Si₈₀Al₂₀ oxynitride with 80% N", "nominal_atomic_percent": {"Al": 8.48, "N": 46.06, "O": 11.52, "Si": 33.94}, "how_its_cells_were_made": "The learned potential PET-MAD-S 1.6 cooled 6 melts of about 99 atoms (starting temperature 3900 to 4200 K) at 87 to 92 K/ps, with its pressure corrected to DFT's, to 45% of their starting temperature, and then to 300 K in a few ps. VASP, in r²SCAN+rVV10 without spin, then relaxed each glass's atoms and volume at 0 K. Springs kept the hot anions from pairing. So fast a quench leaves more disorder than a real glass has, and the composition may really crystallise or unmix.", "cell": "Number 2 of 6. One cell's values scatter about the glass's.", "atoms_in_the_cell": {"Al": 9, "N": 45, "O": 12, "Si": 33}, "structure": {"method": "A learned potential's quench, last relaxed in r²SCAN+rVV10 by our DFT code.", "cubic_cell_side_angstrom": 10.41, "positions_angstrom": {"Al": [[8.62, 7.36, 10.25], [3.28, 0.16, 7.47], [7.82, 9.59, 1.17], [2.02, 3.12, 8.25], [3.34, 2.7, 5.78], [3.14, 5.93, 5.81], [5.52, 7.45, 9.23], [8.28, 6.15, 4.91], [8.12, 1.33, 2.61]], "N": [[5.08, 0.38, 3.0], [6.75, 2.57, 2.95], [8.35, 4.48, 7.62], [8.68, 1.92, 8.6], [2.36, 2.56, 9.99], [1.93, 5.46, 10.35], [9.99, 3.01, 0.4], [3.68, 7.35, 9.35], [10.03, 0.87, 6.14], [5.97, 3.13, 7.87], [9.7, 5.98, 0.22], [5.72, 8.08, 3.04], [3.57, 6.19, 2.81], [4.02, 3.36, 3.1], [2.78, 10.18, 9.25], [3.1, 8.87, 3.31], [4.96, 2.06, 5.23], [9.84, 1.84, 3.25], [8.94, 4.27, 2.24], [5.91, 5.6, 8.79], [4.36, 7.14, 5.27], [1.74, 7.15, 4.92], [6.2, 9.23, 5.41], [8.32, 7.26, 3.39], [1.39, 8.14, 0.23], [0.42, 0.53, 10.35], [10.3, 8.43, 6.94], [6.33, 5.38, 2.02], [0.2, 9.23, 4.27], [4.51, 4.39, 0.66], [5.17, 0.53, 7.44], [9.87, 5.88, 5.94], [7.8, 9.94, 3.14], [6.99, 6.52, 6.17], [9.53, 8.81, 1.55], [1.84, 2.26, 4.67], [8.15, 0.89, 0.78], [7.02, 7.83, 0.66], [3.37, 4.52, 8.69], [5.62, 8.29, 7.66], [7.5, 4.01, 10.19], [2.12, 9.77, 6.01], [7.97, 9.87, 7.49], [8.16, 7.16, 8.51], [3.98, 4.42, 6.3]], "O": [[9.44, 8.89, 9.53], [4.08, 9.04, 0.89], [2.78, 1.9, 7.26], [1.92, 6.44, 7.36], [0.85, 6.43, 2.36], [1.37, 3.56, 2.23], [7.42, 1.66, 6.23], [9.75, 3.32, 5.48], [7.47, 4.7, 4.45], [2.03, 4.8, 4.34], [2.68, 0.66, 1.52], [0.66, 3.94, 7.63]], "Si": [[8.62, 1.01, 7.12], [6.93, 7.13, 2.31], [10.2, 3.06, 2.13], [5.76, 7.66, 6.06], [3.76, 10.02, 2.17], [6.21, 9.6, 3.77], [7.43, 5.93, 7.67], [9.23, 8.76, 3.24], [2.12, 0.94, 10.37], [2.98, 8.69, 10.09], [8.92, 8.54, 7.95], [1.94, 6.19, 3.47], [9.03, 4.44, 0.52], [2.99, 4.07, 10.34], [4.24, 7.57, 3.63], [4.84, 4.41, 7.76], [1.95, 8.9, 4.53], [5.24, 2.07, 3.56], [4.56, 4.84, 2.32], [2.33, 3.35, 3.51], [7.6, 3.28, 8.56], [9.37, 1.53, 10.21], [7.44, 4.11, 3.0], [0.84, 6.51, 0.71], [0.1, 2.03, 4.85], [5.84, 1.87, 6.64], [0.38, 9.79, 5.97], [6.26, 9.72, 7.09], [0.13, 9.31, 0.31], [6.06, 4.84, 0.1], [2.65, 6.1, 8.9], [0.63, 6.99, 6.33], [9.81, 4.36, 6.71]]}}, "density": {"method": "The volume that VASP's r²SCAN+rVV10 gave after the learned potential's quench.", "known_error": "It was 4% from the measured density (root mean square) in 45 oxide glasses and dense films.", "g_per_cm3": 2.93}, "thermal_conductivity": {"method": "Calculated by the harmonic theory of Allen and Feldman, in r²SCAN+rVV10 without spin, by our plane-wave PAW DFT code. That relaxed the cell's atoms again at its volume, to 0.003 eV/Å, and found its force constants by perturbation theory, at 500 eV and Γ. They were interpolated to 4×4×4 wavevectors, with the long-ranged forces of the Born charges. A mode's diffusivity sums its couplings to the others by the heat flux, and we gave that sum's delta function a Gaussian's standard deviation of 1.8 meV, which is four spacings of the lower half of the modes. The modes have Bose–Einstein statistics, and the structure is frozen at every temperature. Anharmonicity, the long free paths of sound waves, any electrons' heat and a film's interfaces are left out.", "known_error": "It usually reads low, and it failed its check on films. For about 55 bulk oxide glasses at room temperature, it gave a median 0.8 of the measured value, and 0.65 to 1.1 for eight in ten. About a quarter of those were measured as diffusivities, which we multiplied by our own heat capacities. For 19 oxide and nitride films the median was 0.8 too, but that range was 0.5 to 1.6, and it predicted the changes between one laboratory's films no better than assuming none. In–Zn and In–Ga–Zn oxides read 0.45 to 0.75, and no oxide of Hf or Zr could be checked. Other temperatures are nearly unchecked, and the cold values can be much lower still, as Si₃N₄'s was at 100 K.", "cautions": ["Some of these results are doubtful; see the notes after them."], "at_300_k_w_per_m_k": 1.37, "along_x_y_and_z_at_300_k_w_per_m_k": [1.37, 1.44, 1.32], "by_temperature_w_per_m_k": {"100 K": 0.517, "150 K": 0.829, "200 K": 1.07, "250 K": 1.24, "300 K": 1.37, "400 K": 1.55, "500 K": 1.66, "600 K": 1.73}, "notes_on_the_results": {"cautions": ["In this cell, halving or doubling the Gaussian changes the value at 100 K by 17%."]}}, "dielectric_response": {"method": "Perturbation theory in r²SCAN+rVV10 by our DFT code, on a shifted 2×2×2 mesh, with the ions' part from the harmonic modes at Γ. One soft mode can dominate that part in a cell.", "known_error": "These weren't themselves checked against measurements. In 356 oxide cells both constants were a median 2% above those of a method in VASP, whose static constant erred by about 25% against measured oxides. That one was 1.6 to 1.8 times too high for five of nine films with much La or Zr, and only 0.4 to 0.6 of the four highest measured constants, those of Nb₂O₅, SrTa₂O₆, LaLuO₃ and a bismuth borate.", "electronic_dielectric_constant": 3.74, "static_dielectric_constant": 7.99, "mean_born_charges_e": {"Al": 2.77, "N": -2.38, "O": -2.03, "Si": 3.23}}, "run_times": ["r²SCAN+rVV10 relaxation, perturbation theory with a field and Allen–Feldman sums in our DFT code (99 atoms): 366 s on 16 vCPUs (AMD EPYC)."]}